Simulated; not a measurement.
{"formula": "C16H20Cl2FeMnN6O2", "space_group": "P-1", "property": "relaxed structure and formation energy", "method": {"name": "r²SCAN+rVV10", "program": "dft", "known_error": "On molecular and organic crystals with hydrogen in our tests, none with a Hubbard U, it put 14 formation energies 0.1 eV per atom below their measured enthalpies, and made volumes 5% too small, on average. Its competing phases and elements may have used one too. Put on one zero, their energies agreed within 0.13 meV per atom in nine of ten, but about one magnetic run in fifty ended in another state."}, "notes": ["The hull is built from a list of measured and predicted phases of these elements, in the same method. Most of those were relaxed by a learned potential and then loosely by DFT, which in a few left the potential's cell as it was.", "In our tests the cohesive energies of 22 transition metals missed by 0.4 eV per atom on average, and a compound carries its elements' errors in proportion.", "The formation energy leaves out zero-point energy, which matters with so much hydrogen.", "An organic compound can lie far above the hull and still keep, since its bonds change only over high barriers.", "The groups are judged by their atoms' distances, and leave out bonds to metals.", "A label such as C1 counts that element's sites, in the structure's order.", "Our list of phases has no other structure of this formula, so none was compared.", "Without a U, the gap in r²SCAN+rVV10 of a compound with moments on an open d shell can be several times too narrow.", "r²SCAN+rVV10 can choose the wrong magnetic order, or give one to a crystal that really has none."], "caution": "Some of these results are doubtful; see the notes after them.", "values": {"formation_energy_eV_per_atom": -0.224, "energy_above_hull_meV_per_atom": 219, "cohesive_energy_eV_per_atom": 4.71, "band_gap_eV": 2.69, "gap_is_direct": true, "least_direct_gap_eV": 2.69, "density_g_per_cm3": 1.83, "volume_Å3_per_atom": 9.62, "magnetic_order": "ferromagnetic", "kind_of_order_is_decided_in_this_method": false, "net_moment_μB_per_formula_unit": 5.0, "covalent_groups_of_non_metals_per_formula_unit": {"C8H8N3": 2, "H2O": 2}, "dimensions_of_bonding": 1, "is_polar": false, "nearest_neighbours_Å": {"O–H": 0.98, "C–H": 1.08, "C–N": 1.32, "C–C": 1.42, "Fe–C": 2.04, "H–Cl": 2.06, "Mn–O": 2.23}, "neighbours": {"Mn": "2 O at 2.23 Å, 2 N at 2.24 Å and 2 Cl at 2.48 Å [MnO₂N₂Cl₂ octahedron]", "Fe": "10 C (8 at 2.04 and 2 at 2.05 Å)", "C1 and C4": "1 H at 1.08 Å and 2 N at 1.32 to 1.36 Å (N–C–N 110 to 114°)", "C2, C3, C5 and C6": "1 H at 1.08 Å, 2 C at 1.42 to 1.43 Å (C–C–C 108°) and 1 Fe at 2.04 to 2.05 Å", "C7": "2 H at 1.09 Å (108° apart), 1 N at 1.45 Å and 1 C at 1.49 Å (N–C–C 113°)", "C8": "3 C (2 at 1.43 and 1 at 1.49 Å) and 1 Fe at 2.04 Å", "O": "2 H at 0.98 and 0.99 Å (102° apart) and 1 Mn at 2.23 Å", "N1": "1 C at 1.32 Å and 1 N at 1.35 Å (C–N–N 103°)", "N2": "2 C at 1.33 and 1.36 Å (104° apart) and 1 Mn at 2.24 Å", "N3": "2 C at 1.33 and 1.45 Å and 1 N at 1.35 Å", "H1": "1 O at 0.98 Å, facing 1 N at 1.92 Å (O–H···N 157°)", "H2, H3, H4, H5, H7, H8, H9 and H10": "1 C at 1.08 to 1.09 Å", "H6": "1 O at 0.99 Å, facing 1 Cl at 2.06 Å (O–H···Cl 173°)", "Cl": "1 H at 2.06 Å (bonded to another atom) and 1 Mn at 2.48 Å"}, "lowest_mixture_of_other_formulas": [{"formula": "C", "share_of_atoms": 0.332}, {"formula": "NH3", "space_group": "P2_13", "share_of_atoms": 0.328, "formation_energy_eV_per_atom": -0.365, "structure_is_from": "the Materials Project"}, {"formula": "NH4Cl", "space_group": "P-43m", "share_of_atoms": 0.25, "formation_energy_eV_per_atom": -0.706, "structure_is_from": "the Materials Project"}, {"formula": "Mn2FeO4", "space_group": "I4_1/amd", "share_of_atoms": 0.073, "formation_energy_eV_per_atom": -1.982, "structure_is_from": "the Materials Project"}, {"formula": "Fe8N", "space_group": "I4/mmm", "share_of_atoms": 0.012, "formation_energy_eV_per_atom": -0.074, "structure_is_from": "the Materials Project"}, {"formula": "CH4", "space_group": "I-43m", "share_of_atoms": 0.005, "formation_energy_eV_per_atom": -0.258, "structure_is_from": "the Materials Project"}], "energy_above_that_mixture_meV_per_atom": 219}, "measured": ["Measured at 298 K: a = 5.960 Å, b = 7.163 Å, c = 12.423 Å, α = 98.96°, β = 101.08° and γ = 103.94° (Shi et al., Acta Crystallographica E, 2010; COD 2224614). The relaxed volume is 6.5% smaller. In the measured cell, the relaxed fractional coordinates put every atom but H within 0.14 Å of its measured place, and every H within 0.28 Å. A measured place of H is often rough, above all where it was found with X-rays, which hardly see H and put it too near the atom that it is bonded to.", "Measured: volume 10.28 Å³/atom (298 K, diffraction)."], "structure": {"cell": {"a": 5.793, "b": 6.982, "c": 12.224, "alpha": 98.88, "beta": 101.3, "gamma": 103.2}, "sites": [["Mn", "1a", 0, 0, 0], ["Fe", "1f", 0.5, 0, 0.5], ["C", "2i", 0.023, 0.3718, 0.8701], ["C", "2i", 0.2726, 0.1827, 0.478], ["C", "2i", 0.3069, 0.707, 0.4783], ["C", "2i", 0.3445, 0.7952, 0.1594], ["C", "2i", 0.3505, 0.133, 0.3764], ["C", "2i", 0.389, 0.8001, 0.5966], ["C", "2i", 0.4748, 0.3642, 0.6871], ["C", "2i", 0.4837, 0.2808, 0.5682], ["O", "2i", 0.1202, 0.8695, 0.8493], ["N", "2i", 0.0966, 0.5529, 0.2088], ["N", "2i", 0.1226, 0.7792, 0.0971], ["N", "2i", 0.331, 0.6622, 0.2264], ["H", "2i", 0.0127, 0.7343, 0.8148], ["H", "2i", 0.0862, 0.1488, 0.4864], ["H", "2i", 0.1198, 0.6409, 0.4307], ["H", "2i", 0.2173, 0.429, 0.9064], ["H", "2i", 0.2318, 0.0574, 0.294], ["H", "2i", 0.2773, 0.8411, 0.8787], ["H", "2i", 0.2743, 0.8177, 0.6555], ["H", "2i", 0.3026, 0.2895, 0.7044], ["H", "2i", 0.5127, 0.8988, 0.1581], ["H", "2i", 0.5107, 0.4747, 0.2999], ["Cl", "2i", 0.4061, 0.2456, 0.076]], "relaxed_in": "r²SCAN+rVV10", "before_relaxation": {"source": "a measured one from the Crystallography Open Database", "space_group": "P-1", "cell": {"a": 5.96, "b": 7.163, "c": 12.423, "alpha": 98.96, "beta": 101.08, "gamma": 103.94}, "sites": [["Mn", "1a", 0, 0, 0], ["Fe", "1f", 0.5, 0, 0.5], ["C", "2i", 0.0298, 0.3646, 0.8686], ["C", "2i", 0.2874, 0.1868, 0.4857], ["C", "2i", 0.3056, 0.7102, 0.4765], ["C", "2i", 0.3261, 0.7991, 0.1609], ["C", "2i", 0.3559, 0.1408, 0.3838], ["C", "2i", 0.3927, 0.7963, 0.5928], ["C", "2i", 0.4959, 0.3607, 0.6912], ["C", "2i", 0.4967, 0.2779, 0.5725], ["O", "2i", 0.1247, 0.8669, 0.8539], ["N", "2i", 0.0837, 0.5594, 0.2072], ["N", "2i", 0.1119, 0.7852, 0.1], ["N", "2i", 0.3144, 0.6683, 0.2252], ["H", "2i", 0.0284, 0.7583, 0.827], ["H", "2i", 0.1319, 0.1615, 0.4942], ["H", "2i", 0.1465, 0.6555, 0.4389], ["H", "2i", 0.1935, 0.41, 0.8982], ["H", "2i", 0.2536, 0.0801, 0.314], ["H", "2i", 0.2574, 0.8523, 0.878], ["H", "2i", 0.3005, 0.8091, 0.6446], ["H", "2i", 0.3436, 0.2989, 0.7052], ["H", "2i", 0.466, 0.8888, 0.1587], ["H", "2i", 0.4881, 0.4995, 0.3002], ["Cl", "2i", 0.402, 0.2412, 0.077]]}}, "notes_on_the_results": {"notes": ["DFT reaches this structure both by itself and after a learned potential has taken the relaxation's first steps. No distortion of lower symmetry was looked for, except any that an order of spins or orbitals brings, so the crystal may be unstable against one.", "Another state ties with parallel spins, which are shown by convention.", "The lowest orders that were compared lie within 1 meV per magnetic atom of each other, so in this method the crystal would order only below about 10 K, if at all, unless other pairs of spins couple more strongly.", "Its volume ends 6% smaller than in the measured structure from which it began. The calculation leaves out thermal and zero-point expansion.", "The strongest bonds, judged by their lengths, form chains, and the shortest contact between those is N–H at 1.92 Å. Between atoms other than H it is O–N at 2.84 Å.", "The formation energy is relative to antiferromagnetic δ-Mn (lower in r²SCAN+rVV10 than its usual form), ferromagnetic bcc Fe, graphite, O₂ molecules, N₂ molecules, H₂ molecules and Cl₂ molecules.", "The magnetic order is undecided, since the lowest states are too close to rank with confidence.", "The band gap is direct, at the zone-boundary point k = (0.5, −0.5, 0). Both edges of the gap belong to the majority spin. The valence bands are as high at the zone-boundary point k = (−0.5, 0.5, 0.5), to within 0.01 eV. The conduction bands are as low at the zone-boundary point k = (−0.5, 0.5, 0.5), to within 0.01 eV. Here k is in the reciprocal axes of the conventional cell."]}, "run_times": {"relaxation_and_ground_state": ["The learned potential PET-OMat, first guess at the structure, which DFT may not use (48 atoms): 18 s on 4 vCPUs (Intel Xeon).", "r²SCAN+rVV10 single point, 16 runs (spin-polarised): from 9 s (48 atoms, 24 k-points, light settings) to 22 s (96 atoms, 12 k-points, light settings) on 16 vCPUs (AMD EPYC), summing to 4.2 min.", "r²SCAN+rVV10 relaxation, 6 runs (spin-polarised): from 16 s (48 atoms, 24 k-points, 2 steps) to 85 s (96 atoms, 60 k-points, 2 steps) on 16 vCPUs (AMD EPYC), summing to 4.6 min.", "r²SCAN+rVV10 single point with band energies, 3 runs (48 atoms, 120 k-points, spin-polarised): from 37 s (bands at 15 k-points) to 71 s (bands at 114 k-points) on 16 vCPUs (AMD EPYC), summing to 2.7 min.", "Together these used 3.1 vCPU-hours."]}}